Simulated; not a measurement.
{"formula": "CaSiN2", "space_group": "Pbca", "property": "an insulator's quasiparticle gap, as photoemission measures it", "method": {"name": "G₀W₀, starting from the crystal as relaxed in r²SCAN", "program": "dft", "settings": {"start": "PBE"}, "as_run": ["G₀W₀ from PBE, by the DFT code, on the structure that r²SCAN relaxed in the DFT code, with the screening's full dependence on frequency and without spin–orbit coupling or phonons."], "by_quantity": ["band gap, least direct gap: G₀W₀ from PBE"], "in_general": "One step of many-body perturbation theory corrects a starting functional's band edges for screened exchange and correlation. Excitons, phonons and spin–orbit coupling, which usually lower absorption edges, are left out. Started from r²SCAN it averaged 0.1 eV above 24 simple solids' measured gaps, and started from HSE06 0.3, scattering by 0.2. From r²SCAN, shallow filled d levels left gaps too narrow, by 1.4 eV in CuCl and 0.5 in ZnO, probably partly because our basis is incomplete. The DFT code calculates the quasiparticle levels. Our own scripts extrapolate them in plane waves and k-points, interpolate the corrections onto the crystal's denser bands, and for heavy atoms may estimate spin–orbit coupling from its effect in r²SCAN.", "caveats": ["One step of GW depends on its start. From PBE it usually leaves gaps too narrow, most with shallow filled d levels, or where it more than doubles PBE's gap."]}, "notes": ["G₀W₀ from PBE, by the DFT code, on the structure that r²SCAN relaxed in the DFT code, with the screening's full dependence on frequency and without spin–orbit coupling or phonons."], "caution": "Some of these results are doubtful; see the notes after them.", "structure": {"cell": {"a": 5.121, "b": 10.196, "c": 14.788}, "sites": [["Ca", "8c", 0.1521, 0.2257, 0.1875], ["Ca", "8c", 0.241, 0.509, 0.5651], ["Si", "8c", 0.1837, 0.23, 0.4373], ["Si", "8c", 0.2272, 0.5163, 0.812], ["N", "8c", 0.0949, 0.5232, 0.2156], ["N", "8c", 0.1486, 0.7231, 0.0354], ["N", "8c", 0.1953, 0.5732, 0.4091], ["N", "8c", 0.2234, 0.1799, 0.8382]], "relaxed_in": "r²SCAN", "starting_structure": "a measured one from the Crystallography Open Database"}, "values": {"band_gap_by_G₀W₀_from_PBE_in_eV": 5.1, "least_direct_gap_by_G₀W₀_from_PBE_in_eV": 5.13, "excess_of_the_least_direct_gap_over_the_band_gap_by_G₀W₀_from_PBE_in_eV": 0.02}, "notes_on_the_results": {"notes": ["Band gap by G₀W₀: 5.10 eV, indirect, from a point near k = (0.17, 0, 0) to Γ. At their nearest, the two edges' k-points lie 0.20 Å⁻¹ apart. The least direct gap is 5.13 eV, at Γ. Here k is in the reciprocal axes of the conventional cell.", "In PBE, G₀W₀'s two edge states lie 3.52 eV apart. With bare exact exchange in place of PBE's exchange and correlation they would lie 12.1 eV apart, so screening takes back 7.0 eV. The quasiparticles' weights Z are 0.77 at the top and 0.81 at the bottom.", "Convergence: 8 k-points, with the screening and the empty bands cut off at 100 eV, give an unconverged 4.79 eV. Extrapolating the mesh, from 4 and 8 points, changes that by −0.01 eV. Extrapolating the basis, by runs with harder PAW files and cutoffs of up to 260 eV on a coarser mesh, and by a remainder that is fitted to higher cutoffs in small cells, changes it by +0.33 eV. An edge lies between the mesh's points, where the correction is interpolated. The numerical error is about ±0.07 eV, mostly from the basis."], "on_the_method": {"caveats": ["An edge lies between the mesh's points, where the correction is interpolated. The numerical error is about ±0.07 eV, mostly from the basis."], "uncertainty_of_the_calculation": {"band gap": "0.07 eV"}}}, "run_times": {"this_calculation": ["G₀W₀@PBE quasiparticle energies with their ground state, 3 runs (64 atoms): from 8.6 min (2 k-points, 1,945 bands, 100 eV screening cutoff) to 17 min (4 k-points, 1,945 bands, 100 eV screening cutoff) on 16 vCPUs, summing to 38 min.", "G₀W₀@PBE quasiparticle energies with their ground state, 3 runs (64 atoms): from 17 min (2 k-points, 3,908 bands, 165 eV screening cutoff) to 1.9 h (2 k-points, 7,542 bands, 260 eV screening cutoff) on 60 vCPUs (AMD EPYC), summing to 2.6 h.", "r²SCAN single point with band energies (64 atoms, 16 k-points, bands at 2 k-points): 23 s on 16 vCPUs (AMD EPYC).", "Together these used 164 vCPU-hours."]}}